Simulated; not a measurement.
{"material": "amorphous SiO₂/largely crystalline HfO₂ with an oxide layer of 75% Zr and 25% Dy", "family": "dipole layers between amorphous silica and largely crystalline hafnia", "design": {"dopant": "Dy", "codopant": "Zr", "share": 75}, "added_cations_1e14_per_cm2": {"Dy": 1.81, "Zr": 5.44}, "method": "Learned potentials made this structure. NEP89 quenched the two films, and PET-MAD relaxed them, and then, with every mass set to 25 u, melted the middle of the stack at 5000 K, held it at 3200 K for 4.5 ps, cooled it to 1400 K in 9 ps and then to 100 K, and relaxed it. r²SCAN in our DFT code at 500 eV (PAW, Γ point, dipole correction) then relaxed it for up to 12 steps, towards 0.12 eV/Å. Atoms tagged 0 stayed where the potentials put them, and those tagged 2 moved as one body. The undoped stacks' and crystalline oxides' values were calculated beforehand in our DFT code, with the same PAW files. A threshold shift is the vacuum step of a blank, which is the same stack with a layer of HfO₂, less this stack's. The learned potential is poor for open 4f shells, so it melted Y in place of Dy, and only the DFT relaxation tells the two apart. There Dy is trivalent, with its 4f electrons held in the core, so their levels are left out of the gap.", "check_against_measurements": "This method missed its check: for six elements, differences between mean shifts were 0.32 V off, where 0.25 was allowed and predicting no change gives 0.44. That supports a large change's direction, and not its size. The other quantities are unchecked. Measured with Dy alone, in other stacks: about −0.25 V from a 1 nm cap, of which an unknown share reached the interface (Van Elshocht et al., Journal of Vacuum Science and Technology B 27, 209, 2009). No measured shift was compared for Zr.", "limits": "There is no silicon channel, gate metal or fixed charge, and the layer was put at the interface by hand. The potentials have no explicit long-range electrostatics. PET-MAD's energies favour large dipoles more than r²SCAN's do, so it probably exaggerates differences between layers. The slab's free faces can set its gap. The melt's height is fixed by an assumed volume for each oxide, which the added thickness mostly repeats.", "note": "This is one small glass. Its step scatters from glass to glass by 0.6 to 1.2 V, depending on the layer, so only the mean of many is a prediction. A state's shares are as our DFT code divides it among the atoms, and another division would give other shares.", "caution": "Some of these results are doubtful; see the notes after them.", "zero_of_the_shifts": "The blank only adds HfO₂ to HfO₂, which should shift nothing, yet its vacuum step lies 0.26 ± 0.05 V from that of the stack with no layer, for an unknown cause. So the zero of these shifts is unsure by about that much, and those from the blank were mostly more negative than the measured ones. This layer's mean shift is negative from the blank and positive from the stack with no layer, so the calculation doesn't show which way it moves a threshold.", "threshold_shift_of_all_cells_V": {"mean": -0.199, "standard_error": 0.063, "cells": 128, "mean_from_the_stack_with_no_layer": 0.065}, "r2SCAN": {"vacuum_step_hafnia_less_silica_eV": -1.485, "slab_gap_eV": 4.257, "highest_filled_state_shares": {"Si": 0.02, "O": 0.95, "Hf": 0.0, "Zr": 0.01, "Dy": 0.01}, "lowest_empty_state_shares": {"Si": 0.01, "O": 0.35, "Hf": 0.25, "Zr": 0.38, "Dy": 0.01}, "threshold_shift_V": -0.368, "largest_force_left_eV_per_angstrom": 0.118, "dopants": {"Dy": {"effective_coordination_number": 4.84, "oxygen_bond_angstrom": 2.255, "share_of_its_oxygens_on_Si": 0.58, "share_of_its_oxygens_on_Hf": 0.25}, "Zr": {"effective_coordination_number": 4.47, "oxygen_bond_angstrom": 2.025, "share_of_its_oxygens_on_Si": 0.5, "share_of_its_oxygens_on_Hf": 0.42}}, "Si_O_Si_bridges": 39, "oxygens_on_one_Si": 18, "O_O_bonds": 0}, "structure_from_the_learned_potentials": {"cell_angstrom": [10.5, 10.5, 29.0], "elements": "Si Si Si O O O O O Si O O O O O O O O O Si O Si O O O Si O O O O O Si O Si O O Si Si O Si Si Si O O O Si O O O Si O O Si O Si Si O O O O O O O O Si O O O Si Si O Si Si Hf O O Hf Hf O Hf O O O O O O Hf O Hf O Hf Hf O O Hf Hf O O O O Hf O O Hf O O O O Hf Hf Hf O Hf O O O O O Hf O O O O O Hf O Hf Hf O Hf O O O Hf O Hf O O O O O Hf O O O Zr O Zr Dy O O O Zr O O O O O Zr O Zr Zr O O O O O Dy", "tags": "10100011001001011011010010101011010110001111011001101101000110010101100012212221222112122222121212221112112111221111212111212122111122222121112111111111111111111111111", "positions_angstrom": [[5.79, 9.314, 10.715], [5.356, 6.507, 5.773], [5.531, 1.575, 9.104], [4.18, 5.397, 5.612], [1.628, 4.806, 5.54], [1.114, 8.47, 7.707], [4.819, 2.496, 10.217], [2.394, 8.172, 11.296], [8.049, 5.33, 5.985], [6.78, 2.412, 8.438], [1.867, 2.88, 13.094], [6.089, 2.103, 5.921], [2.906, 4.525, 7.836], [4.877, 3.873, 12.424], [0.042, 10.028, 5.908], [0.122, 6.876, 12.003], [7.878, 6.361, 11.514], [6.75, 5.894, 5.18], [3.026, 5.568, 9.093], [10.498, 1.389, 12.762], [1.043, 8.726, 6.115], [5.412, 8.102, 9.706], [2.514, 9.02, 5.556], [9.442, 9.755, 8.241], [0.364, 0.963, 9.518], [4.476, 9.098, 7.459], [4.625, 9.444, 11.919], [7.927, 3.803, 6.493], [9.101, 4.041, 11.92], [8.487, 1.21, 6.69], [8.169, 4.891, 10.93], [9.443, 1.115, 10.347], [0.017, 8.71, 8.865], [9.897, 8.578, 15.496], [3.513, 2.834, 5.899], [1.636, 6.745, 11.468], [1.489, 1.651, 12.072], [0.571, 7.324, 5.454], [4.574, 1.642, 6.272], [4.758, 7.742, 8.293], [5.174, 3.952, 10.821], [1.367, 1.895, 10.449], [5.886, 0.18, 9.842], [9.572, 9.6, 12.166], [0.358, 5.767, 5.893], [4.96, 0.626, 14.664], [0.793, 9.867, 9.784], [5.62, 6.753, 7.356], [9.351, 6.058, 8.419], [1.746, 5.864, 10.078], [8.94, 4.952, 9.484], [4.083, 9.208, 5.878], [4.23, 5.061, 10.079], [10.006, 6.92, 15.35], [9.804, 0.37, 7.112], [9.743, 7.393, 9.301], [4.896, 7.964, 5.154], [0.142, 5.61, 7.514], [4.504, 1.344, 7.877], [7.097, 8.966, 11.518], [2.313, 5.755, 12.611], [0.369, 1.413, 7.817], [4.37, 0.25, 5.454], [5.026, 4.971, 16.92], [9.456, 5.36, 5.158], [1.096, 6.822, 15.057], [3.315, 7.041, 8.459], [3.016, 9.323, 12.254], [9.239, 0.657, 11.919], [8.207, 6.273, 7.305], [3.06, 4.377, 6.213], [7.349, 2.369, 6.902], [6.313, 7.548, 18.332], [9.92, 5.184, 23.79], [6.423, 7.991, 23.845], [8.163, 10.063, 19.758], [1.173, 9.142, 23.414], [9.922, 10.434, 23.791], [8.17, 3.891, 23.419], [2.952, 3.793, 19.979], [1.172, 7.672, 22.024], [1.17, 5.148, 21.832], [2.92, 5.184, 23.786], [2.983, 1.082, 20.197], [1.292, 0.916, 18.226], [2.922, 1.308, 22.316], [10.263, 3.892, 15.048], [8.174, 9.141, 23.419], [6.418, 2.741, 23.846], [6.421, 1.305, 22.321], [1.171, 3.892, 23.414], [8.169, 2.42, 22.032], [1.82, 0.276, 15.061], [2.922, 6.558, 22.316], [4.529, 5.114, 19.748], [4.68, 10.397, 21.833], [10.001, 8.969, 19.807], [2.922, 7.994, 23.841], [4.677, 5.148, 21.834], [4.672, 3.892, 23.416], [0.824, 3.371, 18.623], [2.682, 9.018, 19.809], [1.113, 10.208, 19.775], [8.172, 7.671, 22.03], [6.588, 5.461, 16.85], [2.999, 6.372, 20.12], [8.171, 5.145, 21.836], [2.871, 7.78, 18.273], [10.114, 7.391, 18.459], [1.585, 8.807, 15.372], [4.674, 7.672, 22.028], [9.919, 1.306, 22.318], [1.407, 6.241, 18.184], [8.455, 0.312, 17.933], [7.6, 0.729, 15.41], [10.153, 1.415, 16.196], [8.171, 10.396, 21.836], [3.603, 0.557, 16.088], [6.421, 5.182, 23.793], [9.851, 1.086, 20.109], [7.545, 8.69, 14.197], [1.083, 8.641, 17.585], [1.17, 10.397, 21.832], [9.827, 1.888, 18.091], [9.925, 7.993, 23.842], [4.791, 10.301, 19.724], [4.675, 9.142, 23.416], [1.169, 2.421, 22.025], [1.238, 4.991, 19.725], [2.933, 8.744, 13.773], [6.437, 0.918, 20.147], [10.083, 6.205, 20.06], [6.423, 6.555, 22.32], [4.672, 2.422, 22.026], [9.921, 6.557, 22.318], [6.422, 10.432, 23.795], [2.923, 10.434, 23.784], [8.64, 3.395, 17.576], [2.92, 2.744, 23.84], [4.68, 8.676, 18.501], [2.761, 2.358, 18.546], [6.191, 6.227, 19.93], [9.922, 2.743, 23.843], [6.55, 8.914, 19.871], [4.002, 5.193, 13.609], [2.612, 2.363, 16.359], [8.521, 7.929, 12.525], [0.113, 4.845, 13.08], [5.079, 6.713, 13.617], [7.137, 3.48, 14.801], [9.496, 6.235, 16.738], [6.719, 1.72, 14.073], [7.837, 1.202, 12.53], [8.261, 8.187, 18.031], [2.41, 0.316, 12.202], [9.092, 6.28, 14.191], [6.264, 8.63, 16.444], [8.049, 9.474, 16.145], [4.422, 6.28, 17.82], [8.366, 4.452, 16.018], [0.964, 2.221, 15.082], [4.23, 0.886, 17.977], [3.314, 8.964, 16.375], [4.684, 3.831, 18.07], [6.73, 4.218, 10.613], [4.238, 4.71, 15.557], [5.367, 8.654, 14.365]]}, "structure_after_r2SCAN": {"cell_angstrom": [10.5, 10.5, 29.0], "elements": "Si Si Si O O O O O Si O O O O O O O O O Si O Si O O O Si O O O O O Si O Si O O Si Si O Si Si Si O O O Si O O O Si O O Si O Si Si O O O O O O O O Si O O O Si Si O Si Si Hf O O Hf Hf O Hf O O O O O O Hf O Hf O Hf Hf O O Hf Hf O O O O Hf O O Hf O O O O Hf Hf Hf O Hf O O O O O Hf O O O O O Hf O Hf Hf O Hf O O O Hf O Hf O O O O O Hf O O O Zr O Zr Dy O O O Zr O O O O O Zr O Zr Zr O O O O O Dy", "tags": "10100011001001011011010010101011010110001111011001101101000110010101100012212221222112122222121212221112112111221111212111212122111122222121112111111111111111111111111", "positions_angstrom": [[5.883, 9.301, 10.656], [5.356, 6.507, 5.773], [5.55, 1.553, 9.089], [4.18, 5.397, 5.612], [1.628, 4.806, 5.54], [1.114, 8.47, 7.707], [4.84, 2.449, 10.226], [2.505, 8.176, 11.176], [8.049, 5.33, 5.985], [6.78, 2.412, 8.438], [1.977, 2.871, 12.963], [6.089, 2.103, 5.921], [2.906, 4.525, 7.836], [4.952, 3.857, 12.398], [0.042, 10.028, 5.908], [0.218, 6.914, 11.938], [7.948, 6.296, 11.497], [6.75, 5.894, 5.18], [3.052, 5.557, 9.079], [10.596, 1.376, 12.67], [1.043, 8.726, 6.115], [5.448, 8.081, 9.687], [2.514, 9.02, 5.556], [9.442, 9.755, 8.241], [0.417, 0.964, 9.472], [4.476, 9.098, 7.459], [4.725, 9.476, 11.844], [7.927, 3.803, 6.493], [9.159, 3.978, 11.86], [8.487, 1.21, 6.69], [8.204, 4.83, 10.896], [9.501, 1.147, 10.28], [0.017, 8.71, 8.865], [10.098, 8.559, 15.371], [3.513, 2.834, 5.899], [1.728, 6.77, 11.4], [1.581, 1.632, 11.971], [0.571, 7.324, 5.454], [4.574, 1.642, 6.272], [4.758, 7.742, 8.293], [5.207, 3.917, 10.79], [1.449, 1.894, 10.361], [5.988, 0.156, 9.772], [9.651, 9.604, 12.058], [0.358, 5.767, 5.893], [5.117, 0.616, 14.497], [0.818, 9.867, 9.759], [5.62, 6.753, 7.356], [9.351, 6.058, 8.419], [1.761, 5.837, 10.044], [8.961, 4.922, 9.451], [4.083, 9.208, 5.878], [4.257, 5.032, 10.061], [10.222, 6.903, 15.217], [9.804, 0.37, 7.112], [9.734, 7.396, 9.304], [4.896, 7.964, 5.154], [0.142, 5.61, 7.514], [4.504, 1.344, 7.877], [7.168, 8.917, 11.476], [2.413, 5.782, 12.525], [0.369, 1.413, 7.817], [4.37, 0.25, 5.454], [5.283, 4.98, 16.75], [9.456, 5.36, 5.158], [1.31, 6.813, 14.931], [3.315, 7.041, 8.459], [3.123, 9.319, 12.15], [9.32, 0.662, 11.838], [8.207, 6.273, 7.305], [3.06, 4.377, 6.213], [7.349, 2.369, 6.902], [6.538, 7.536, 18.151], [10.166, 5.145, 23.589], [6.67, 7.952, 23.644], [8.396, 10.033, 19.568], [1.42, 9.103, 23.214], [10.168, 10.395, 23.59], [8.417, 3.853, 23.218], [3.203, 3.773, 19.759], [1.418, 7.634, 21.823], [1.417, 5.109, 21.631], [3.167, 5.146, 23.585], [3.206, 1.054, 20.0], [1.511, 0.897, 18.026], [3.168, 1.27, 22.115], [10.455, 3.899, 14.905], [8.42, 9.102, 23.218], [6.665, 2.703, 23.645], [6.667, 1.266, 22.12], [1.418, 3.854, 23.213], [8.416, 2.382, 21.832], [1.983, 0.272, 14.952], [3.169, 6.52, 22.115], [4.798, 5.07, 19.56], [4.926, 10.359, 21.632], [10.217, 8.938, 19.645], [3.169, 7.956, 23.64], [4.924, 5.11, 21.633], [4.918, 3.853, 23.215], [1.048, 3.349, 18.449], [2.902, 8.981, 19.659], [1.336, 10.168, 19.567], [8.419, 7.632, 21.829], [6.828, 5.524, 16.676], [3.251, 6.337, 19.927], [8.417, 5.106, 21.635], [3.111, 7.757, 18.13], [10.335, 7.37, 18.298], [1.772, 8.806, 15.27], [4.921, 7.634, 21.827], [10.166, 1.267, 22.118], [1.64, 6.225, 18.0], [8.676, 0.306, 17.753], [7.752, 0.701, 15.216], [10.323, 1.459, 16.034], [8.417, 10.357, 21.635], [3.794, 0.545, 15.934], [6.668, 5.144, 23.592], [10.09, 1.059, 19.917], [7.752, 8.603, 14.104], [1.308, 8.647, 17.478], [1.416, 10.359, 21.631], [10.024, 1.895, 17.928], [10.171, 7.955, 23.641], [5.035, 10.289, 19.532], [4.922, 9.103, 23.216], [1.416, 2.382, 21.824], [1.488, 4.973, 19.53], [3.063, 8.726, 13.653], [6.673, 0.911, 19.952], [10.324, 6.167, 19.876], [6.67, 6.517, 22.119], [4.919, 2.384, 21.826], [10.167, 6.518, 22.117], [6.669, 10.393, 23.594], [3.17, 10.396, 23.584], [8.841, 3.421, 17.473], [3.166, 2.706, 23.639], [4.899, 8.652, 18.346], [2.972, 2.326, 18.368], [6.432, 6.217, 19.752], [10.168, 2.705, 23.642], [6.78, 8.908, 19.685], [4.131, 5.271, 13.506], [2.841, 2.371, 16.188], [8.667, 7.891, 12.415], [0.233, 4.806, 12.93], [5.237, 6.763, 13.452], [7.297, 3.498, 14.717], [9.726, 6.212, 16.605], [6.832, 1.766, 13.956], [7.908, 1.204, 12.41], [8.483, 8.174, 17.855], [2.493, 0.298, 12.093], [9.289, 6.242, 14.084], [6.452, 8.666, 16.295], [8.248, 9.478, 15.999], [4.655, 6.262, 17.654], [8.583, 4.451, 15.888], [1.175, 2.237, 14.952], [4.458, 0.869, 17.793], [3.532, 8.961, 16.217], [5.01, 3.815, 17.878], [6.759, 4.18, 10.572], [4.437, 4.756, 15.418], [5.58, 8.703, 14.194]]}, "notes_on_the_results": {"known_limit": "Where our DFT code holds a lanthanide's 4f shell in the core, it uses pslibrary's PAW files with an added f projector. That projector was set by agreement with VASP, so a repeat in VASP isn't wholly independent. "}, "run_times": ["melt and quench of 2 cells with the learned potential PET-MAD, 64 runs (167 atoms): 2,020 to 5,222 s each on 4 vCPUs (AMD EPYC, Intel Xeon).", "r²SCAN relaxation in our DFT code, 128 runs (167 atoms): 122 to 805 s each on 16 vCPUs (AMD EPYC, Intel Xeon).", "HSE06 single point in our DFT code, 4 runs (167 atoms): 458 to 646 s each on 16 vCPUs (AMD EPYC)."]}